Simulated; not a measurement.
{"formula": "Pd4Pt5Ga4", "space_group": "I4/m", "property": "relaxed structure and formation energy", "method": {"name": "r²SCAN", "program": "our DFT code", "known_error": "On alloys and other crystals with few anions or none in our tests, it missed measured formation enthalpies by 0.05 eV per atom and volumes by 1.5% on average. Its competing phases and elements may have used any of our builds. Put on one zero, their energies agreed within 0.13 meV per atom in nine of ten, but about one magnetic run in fifty ended in another state."}, "notes": ["A learned potential took the relaxation's first steps, and DFT finished it. No distortion of lower symmetry was looked for, except any that an order of spins or orbitals brings, so the crystal may be unstable against one.", "The values with spin–orbit coupling rest on a further run, with no atom moved. All the others leave it out. In our tests on six compounds, our DFT code and VASP differed by 0.01 eV per atom on average in the coupling's effect on the formation energy.", "The hull is built from a list of measured and predicted phases of these elements, in the same method. Most of those were relaxed by a learned potential and then loosely by DFT, which in a few left the potential's cell as it was.", "In our tests the cohesive energies of 22 transition metals missed by 0.4 eV per atom on average, and a compound carries its elements' errors in proportion.", "The states at the Fermi level are averaged over about 0.1 eV.", "A label such as Pt1 counts that element's sites, in the structure's order.", "The formation energy is relative to fcc Pd (ferromagnetic in r²SCAN, unlike the real metal; the moments lower that metal by about 10 meV per Pd atom), fcc Pt and α-Ga.", "Our list of phases has no other structure of this formula, so none was compared."], "values": {"formation_energy_eV_per_atom": -0.564, "energy_above_hull_meV_per_atom": 30, "cohesive_energy_eV_per_atom": 4.88, "band_gap_eV": 0.0, "states_at_fermi_level_per_eV_per_atom": 0.38, "unenhanced_sommerfeld_coefficient_mJ_per_K2_per_mol_of_atoms": 0.89, "density_g_per_cm3": 14.46, "volume_Å3_per_atom": 14.84, "magnetic_order": "none", "formation_energy_with_spin_orbit_eV_per_atom": -0.539, "band_gap_with_spin_orbit_eV": 0.0, "states_at_fermi_level_with_spin_orbit_per_eV_per_atom": 0.36, "dimensions_of_bonding": 3, "is_polar": false, "nearest_neighbours_Å": {"Pd–Ga": 2.54, "Pt–Ga": 2.55}, "neighbours": {"Pd": "4 Ga (1 at 2.54, 2 at 2.55 and 1 at 3.00 Å), 4 Pt (2 at 2.87, 1 at 2.91 and 1 at 3.01 Å) and 5 Pd (4 at 2.91 and 1 at 2.94 Å)", "Pt1": "4 Ga at 2.59 Å and 8 Pt at 2.86 Å [cuboctahedron]", "Pt2": "5 Ga (1 at 2.55, 2 at 2.57 and 2 at 2.94 Å), 4 Pt (2 at 2.82 and 2 at 2.86 Å) and 4 Pd (2 at 2.87, 1 at 2.91 and 1 at 3.01 Å)", "Ga": "4 Pd (1 at 2.54, 2 at 2.55 and 1 at 3.00 Å) and 6 Pt (4 at 2.55 to 2.59 and 2 at 2.94 Å)"}, "shortest_distances_of_other_pairs_Å": {"Ga–Ga": 3.36}, "lowest_mixture_of_other_formulas": [{"formula": "PdPtGa", "space_group": "Pnma", "share_of_atoms": 0.65, "formation_energy_eV_per_atom": -0.641, "structure_is_from": "Alexandria"}, {"formula": "Pt3Ga", "space_group": "P4/mbm", "share_of_atoms": 0.224, "formation_energy_eV_per_atom": -0.48, "structure_is_from": "the Materials Project"}, {"formula": "Pd13Ga5", "space_group": "C2/m", "share_of_atoms": 0.126, "formation_energy_eV_per_atom": -0.558, "structure_is_from": "the Materials Project"}], "energy_above_that_mixture_meV_per_atom": 30}, "structure": {"cell": {"a": 9.715, "c": 4.089}, "sites": [["Pd", "8h", 0.1023, 0.3888, 0], ["Pt", "2a", 0, 0, 0], ["Pt", "8h", 0.3184, 0.5957, 0], ["Ga", "8h", 0.1131, 0.759, 0]], "relaxed_in": "r²SCAN", "before_relaxation": {"source": "a calculated one from the Alexandria database", "space_group": "I4/m", "cell": {"a": 9.822, "c": 4.113}, "sites": [["Pd", "8h", 0.1018, 0.3887, 0], ["Pt", "2a", 0, 0, 0], ["Pt", "8h", 0.3178, 0.5936, 0], ["Ga", "8h", 0.1143, 0.7596, 0]]}}, "notes_on_the_results": {"notes": ["The relaxed crystal is itself among the listed phases, one from Alexandria.", "No lower state came from starting with parallel spins."]}, "run_times": {"relaxation_and_ground_state": ["The learned potential PET-MAD, first guess at the structure, which DFT may not use (13 atoms): 11 s on 4 vCPUs (AMD EPYC).", "Our DFT code, r²SCAN single point, 4 runs (13 atoms): from 12 s (160 k-points, light settings) to 23 s (160 k-points, spin-polarised, light settings) on 4 vCPUs (AMD EPYC), summing to 66 s.", "Our DFT code, r²SCAN single point (13 atoms, 648 k-points): 13 s on 16 vCPUs (AMD EPYC).", "Our DFT code, r²SCAN relaxation, 2 runs (13 atoms): 11 s (192 k-points, 5 steps) and 19 s (648 k-points, 4 steps) on 16 vCPUs (AMD EPYC).", "Our DFT code, r²SCAN single point with band energies (13 atoms, 320 k-points, bands at 166 k-points): 24 s on 16 vCPUs (AMD EPYC).", "Our DFT code, r²SCAN single point with density of states (13 atoms, 162 k-points, 1,296-point k-mesh for the density of states): 17 s on 16 vCPUs (AMD EPYC).", "Our DFT code, r²SCAN+SOC single point with density of states (13 atoms, 162 k-points, 1,296-point k-mesh for the density of states): 46 s on 16 vCPUs (AMD EPYC).", "Together these used 40 vCPU-minutes."]}}